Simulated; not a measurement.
{"series": "The ions of MoOₙClI, in the gas", "what_changes": "the number of O ligands, n", "about": "These values are gathered from the members' own records, and the series may have further members that aren't given here. A pair of members is compared in the methods that have both. The methods disagree on it if two put it in opposite orders, each by more than any stated margin, and it's otherwise too close to tell if one is within that margin. Signs are counted likewise. A percentage is null where the mean size is within the margin. Agreement between methods doesn't show that they're right.", "quantities": [{"quantity": "the vertical ionisation energy, in eV", "methods_and_checks": ["Single points in PySCF, in a triple-zeta basis with diffuse functions (quadruple zeta for CCSD(T)), on ωB97X-D3(BJ) structures, with a shared spin–orbit shift and, unless the value is vertical, zero-point energy. A member may never have been made. The check that follows covers only the members that are marked as within it. On 24 measured vertical ionisation energies of transition metals' compounds (d⁰ and d¹⁰ halides and oxides, metallocenes and two carbonyls), ωB97M-V is off by a mean of 0.22 eV (2.3%), which passes the limit of 5% that was set beforehand, as do its trends."], "members": [{"member": "MoClI", "ωB97M-V": 8.59, "PBE0-D3(BJ)": 8.44, "r²SCAN-D4": 8.27, "B2GP-PLYP-D3(BJ)": 8.35, "CCSD(T)": 8.37}, {"member": "MoOClI", "note": "In ωB97M-V, MoOClI⁺ at the neutral's structure is a mixture of spins (⟨S²⟩ is 0.94, against 0.75 for a pure doublet), and no energy is corrected for that.", "ωB97M-V": 9.24, "PBE0-D3(BJ)": 9.03, "r²SCAN-D4": 8.75, "B2GP-PLYP-D3(BJ)": 9.07, "CCSD(T)": 8.93}, {"member": "MoO2ClI", "ωB97M-V": 10.3, "PBE0-D3(BJ)": 10.34, "r²SCAN-D4": 10.29, "B2GP-PLYP-D3(BJ)": 10.25, "CCSD(T)": 10.29}], "agreement": {"margin": 0.05, "all methods": {"on_each_member's_sign": {"agree": 3, "disagree": 0}, "on_each_pair's_order": {"agree": 3, "disagree": 0}}, "PBE0-D3(BJ) against ωB97M-V": {"on_each_member's_sign": {"agree": 3, "disagree": 0}, "on_each_pair's_order": {"agree": 3, "disagree": 0}, "mean_difference": -0.107, "mean_absolute_difference_as_percent_of_the_mean_size": 1.4, "mean_absolute_difference_in_changes_between_members_as_percent_of_their_mean_size": 14.6}, "r²SCAN-D4 against ωB97M-V": {"on_each_member's_sign": {"agree": 3, "disagree": 0}, "on_each_pair's_order": {"agree": 3, "disagree": 0}, "mean_difference": -0.273, "mean_absolute_difference_as_percent_of_the_mean_size": 2.9, "mean_absolute_difference_in_changes_between_members_as_percent_of_their_mean_size": 28.1}, "B2GP-PLYP-D3(BJ) against ωB97M-V": {"on_each_member's_sign": {"agree": 3, "disagree": 0}, "on_each_pair's_order": {"agree": 3, "disagree": 0}, "mean_difference": -0.153, "mean_absolute_difference_as_percent_of_the_mean_size": 1.6, "mean_absolute_difference_in_changes_between_members_as_percent_of_their_mean_size": 11.1}, "CCSD(T) against ωB97M-V": {"on_each_member's_sign": {"agree": 3, "disagree": 0}, "on_each_pair's_order": {"agree": 3, "disagree": 0}, "mean_difference": -0.18, "mean_absolute_difference_as_percent_of_the_mean_size": 1.9, "mean_absolute_difference_in_changes_between_members_as_percent_of_their_mean_size": 17.5}}}, {"quantity": "the adiabatic ionisation energy, in eV", "methods_and_checks": ["Single points in PySCF, in a triple-zeta basis with diffuse functions (quadruple zeta for CCSD(T)), on ωB97X-D3(BJ) structures, with a shared spin–orbit shift and, unless the value is vertical, zero-point energy. A member may never have been made. Each ion has the lowest form that any start reached. Other isomers weren't searched for, and may lie lower. The check that follows covers only the members that are marked as within it. On 23 measured adiabatic ionisation energies of transition metals' compounds (small oxides, carbonyls, Cp compounds and three monofluorides), ωB97M-V is off by a mean of 0.22 eV (2.9%), which passes the limit of 5% that was set beforehand, as do its trends."], "members": [{"member": "MoClI", "ωB97M-V": 8.49, "PBE0-D3(BJ)": 8.36, "r²SCAN-D4": 8.24, "B2GP-PLYP-D3(BJ)": 8.23, "CCSD(T)": 8.32}, {"member": "MoOClI", "ωB97M-V": 9.08, "PBE0-D3(BJ)": 8.88, "r²SCAN-D4": 8.65, "B2GP-PLYP-D3(BJ)": 8.62, "CCSD(T)": 8.83}, {"member": "MoO2ClI", "note": "The spin–orbit shift, which is only rough for a transition metal's ions, is 0.31 eV for this value.", "ωB97M-V": 10.02, "PBE0-D3(BJ)": 10.1, "r²SCAN-D4": 10.11, "B2GP-PLYP-D3(BJ)": 10.03, "CCSD(T)": 10.04}], "agreement": {"margin": 0.05, "all methods": {"on_each_member's_sign": {"agree": 3, "disagree": 0}, "on_each_pair's_order": {"agree": 3, "disagree": 0}}, "PBE0-D3(BJ) against ωB97M-V": {"on_each_member's_sign": {"agree": 3, "disagree": 0}, "on_each_pair's_order": {"agree": 3, "disagree": 0}, "mean_difference": -0.0833, "mean_absolute_difference_as_percent_of_the_mean_size": 1.5, "mean_absolute_difference_in_changes_between_members_as_percent_of_their_mean_size": 18.3}, "r²SCAN-D4 against ωB97M-V": {"on_each_member's_sign": {"agree": 3, "disagree": 0}, "on_each_pair's_order": {"agree": 3, "disagree": 0}, "mean_difference": -0.197, "mean_absolute_difference_as_percent_of_the_mean_size": 2.8, "mean_absolute_difference_in_changes_between_members_as_percent_of_their_mean_size": 34.0}, "B2GP-PLYP-D3(BJ) against ωB97M-V": {"on_each_member's_sign": {"agree": 3, "disagree": 0}, "on_each_pair's_order": {"agree": 3, "disagree": 0}, "mean_difference": -0.237, "mean_absolute_difference_as_percent_of_the_mean_size": 2.6, "mean_absolute_difference_in_changes_between_members_as_percent_of_their_mean_size": 30.7}, "CCSD(T) against ωB97M-V": {"on_each_member's_sign": {"agree": 3, "disagree": 0}, "on_each_pair's_order": {"agree": 3, "disagree": 0}, "mean_difference": -0.133, "mean_absolute_difference_as_percent_of_the_mean_size": 1.6, "mean_absolute_difference_in_changes_between_members_as_percent_of_their_mean_size": 17.6}}}, {"quantity": "the adiabatic electron affinity, in eV", "methods_and_checks": ["Single points in PySCF, in a triple-zeta basis with diffuse functions (quadruple zeta for CCSD(T)), on ωB97X-D3(BJ) structures, with a shared spin–orbit shift and, unless the value is vertical, zero-point energy. A member may never have been made. Each ion has the lowest form that any start reached. Other isomers weren't searched for, and may lie lower. The check that follows covers only the members that are marked as within it. On 36 measured adiabatic electron affinities of transition metals' compounds (mostly oxides and carbonyls, with only two halides), ωB97M-V is off by a mean of 0.20 eV (9.8%), which passes the limit of 12% that was set beforehand, as do its trends."], "members": [{"member": "MoClI", "ωB97M-V": 2.64, "PBE0-D3(BJ)": 2.62, "r²SCAN-D4": 2.57, "B2GP-PLYP-D3(BJ)": 2.59, "CCSD(T)": 2.69}, {"member": "MoOClI", "ωB97M-V": 2.35, "PBE0-D3(BJ)": 2.08, "r²SCAN-D4": 2.0, "B2GP-PLYP-D3(BJ)": 2.16, "CCSD(T)": 2.26}, {"member": "MoO2ClI", "ωB97M-V": 2.95, "PBE0-D3(BJ)": 2.73, "r²SCAN-D4": 2.54, "B2GP-PLYP-D3(BJ)": 2.48, "CCSD(T)": 2.7}], "agreement": {"margin": 0.05, "all methods": {"on_each_member's_sign": {"agree": 3, "disagree": 0}, "on_each_pair's_order": {"agree": 2, "disagree": 1}}, "PBE0-D3(BJ) against ωB97M-V": {"on_each_member's_sign": {"agree": 3, "disagree": 0}, "on_each_pair's_order": {"agree": 3, "disagree": 0}, "mean_difference": -0.17, "mean_absolute_difference_as_percent_of_the_mean_size": 6.4, "mean_absolute_difference_in_changes_between_members_as_percent_of_their_mean_size": 41.7}, "r²SCAN-D4 against ωB97M-V": {"on_each_member's_sign": {"agree": 3, "disagree": 0}, "on_each_pair's_order": {"agree": 2, "disagree": 0, "too_close_to_tell": 1}, "mean_difference": -0.277, "mean_absolute_difference_as_percent_of_the_mean_size": 10.5, "mean_absolute_difference_in_changes_between_members_as_percent_of_their_mean_size": 56.7}, "B2GP-PLYP-D3(BJ) against ωB97M-V": {"on_each_member's_sign": {"agree": 3, "disagree": 0}, "on_each_pair's_order": {"agree": 2, "disagree": 1}, "mean_difference": -0.237, "mean_absolute_difference_as_percent_of_the_mean_size": 8.9, "mean_absolute_difference_in_changes_between_members_as_percent_of_their_mean_size": 70.0}, "CCSD(T) against ωB97M-V": {"on_each_member's_sign": {"agree": 3, "disagree": 0}, "on_each_pair's_order": {"agree": 2, "disagree": 0, "too_close_to_tell": 1}, "mean_difference": -0.0967, "mean_absolute_difference_as_percent_of_the_mean_size": 4.9, "mean_absolute_difference_in_changes_between_members_as_percent_of_their_mean_size": 50.0}}}, {"quantity": "the peak of the total cross section for ionisation by electrons, in Å²", "methods_and_checks": ["The binary-encounter-Bethe (BEB) model, on PySCF's Hartree–Fock orbitals with its threshold moved to DFT's ionisation energy, or on G₀W₀'s levels from ωB97X-D3(BJ). Both have core potentials beyond Ne. On 1 measured peak cross section of a transition metal's compound, BEB on Hartree–Fock's levels is off by 0.30 Å² (2.0%), but that is too few to judge."], "members": [{"member": "MoClI", "BEB on Hartree–Fock's levels": 13.1, "BEB on G₀W₀'s levels": 14.9}, {"member": "MoOClI", "BEB on Hartree–Fock's levels": 12.9, "BEB on G₀W₀'s levels": 14.8}, {"member": "MoO2ClI", "BEB on Hartree–Fock's levels": 13.4, "BEB on G₀W₀'s levels": 15.2}], "agreement": {"BEB on G₀W₀'s levels against BEB on Hartree–Fock's levels": {"on_each_member's_sign": {"agree": 3, "disagree": 0}, "on_each_pair's_order": {"agree": 3, "disagree": 0}, "mean_difference": 1.83, "mean_absolute_difference_as_percent_of_the_mean_size": 14.0, "mean_absolute_difference_in_changes_between_members_as_percent_of_their_mean_size": 20.0}}}, {"quantity": "the mean static electronic polarisability, in Å³", "methods_and_checks": ["ωB97M-V without its VV10 term, in PySCF, with all electrons in x2c-TZVPPall and diffuse functions. The polarisability is the electronic part alone, from the dipole in small static fields. The check that follows covers only the members that are marked as within it. On 16 measured polarisabilities (of hydrides, halides, three metallocenes and OsO4), ωB97M-V is off by a mean of 0.31 Å³ (3.6%), which passes the limit of 6% that was set beforehand, as do its trends."], "members": [{"member": "MoClI", "ωB97M-V": 14.1}, {"member": "MoOClI", "ωB97M-V": 13.6}, {"member": "MoO2ClI", "ωB97M-V": 13.8}]}]}